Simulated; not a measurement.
{"series": "Core levels after adsorption of TiI4 on Ru(0001)", "what_changes": "how the surface is ended", "about": "These values are gathered from the members' own records, and the series may have further members that aren't given here. A pair of members is compared in the methods that have both. The methods disagree on it if two put it in opposite orders, each by more than any stated margin, and it's otherwise too close to tell if one is within that margin. Signs are counted likewise. A percentage is null where the mean size is within the margin. Agreement between methods doesn't show that they're right.", "quantities": [{"quantity": "Ti 2p3/2 binding energy from the Fermi level, in eV", "methods_and_checks": ["Plane-wave PAW DFT in VASP 6.6.1, as the difference of total energies with and without a core hole, corrected on a surface for the hole's periodic images. Each functional takes the same structure, which r²SCAN+rVV10 in our DFT code relaxed, mostly from a learned potential's proposal. Each element's binding energies are tied to one measured line, so the functionals' agreement on their size shows little, and it's their changes between members that test them. The runs have a frozen core, and on our test molecules r²SCAN's 2p shifts of Al, Si, P and S were on average 6 to 7% larger than all-electron PySCF's, by up to 0.6 eV, and some metals' were off by as large a share or more. A small shift whose initial- and final-state parts nearly cancel can be off by a larger one. A member with unlike atoms of an element gives the sort that its note names. Unless the quantity names an element, that atom can be of another element from one member to the next, as the one that binds comes first. Outside metals each face has its own zero, its vacuum level, so a change of binding energy between faces includes that of their potentials, and spectra wouldn't show it as it stands. Members can differ in their site and coverage, and their own records have the known errors."], "members": [{"member": "bare Ru(0001)", "note": "The runs have no spin, and for such a Ti cases with and without spin compare poorly.", "RPBE": 454.26, "PBEsol": 454.25}, {"member": "Ru(0001), with a quarter layer of O in hcp hollows (2×2)", "note": "The runs have no spin, and for such a Ti cases with and without spin compare poorly.", "RPBE": 454.84, "PBEsol": 454.82}]}, {"quantity": "shift from free TiI4's Ti bonded to 4 I, in eV", "methods_and_checks": ["Plane-wave PAW DFT in VASP 6.6.1, as the difference of total energies with and without a core hole, corrected on a surface for the hole's periodic images. Each functional takes the same structure, which r²SCAN+rVV10 in our DFT code relaxed, mostly from a learned potential's proposal. Each element's binding energies are tied to one measured line, so the functionals' agreement on their size shows little, and it's their changes between members that test them. The runs have a frozen core, and on our test molecules r²SCAN's 2p shifts of Al, Si, P and S were on average 6 to 7% larger than all-electron PySCF's, by up to 0.6 eV, and some metals' were off by as large a share or more. A small shift whose initial- and final-state parts nearly cancel can be off by a larger one. A member with unlike atoms of an element gives the sort that its note names. Unless the quantity names an element, that atom can be of another element from one member to the next, as the one that binds comes first. Outside metals each face has its own zero, its vacuum level, so a change of binding energy between faces includes that of their potentials, and spectra wouldn't show it as it stands. Members can differ in their site and coverage, and their own records have the known errors."], "members": [{"member": "bare Ru(0001)", "note": "The runs have no spin, and for such a Ti cases with and without spin compare poorly.", "RPBE": -3.65, "PBEsol": -3.39}, {"member": "Ru(0001), with a quarter layer of O in hcp hollows (2×2)", "note": "The runs have no spin, and for such a Ti cases with and without spin compare poorly.", "RPBE": -2.91, "PBEsol": -2.69}]}, {"quantity": "I 3d5/2 binding energy from the Fermi level, in eV", "methods_and_checks": ["Plane-wave PAW DFT in VASP 6.6.1, as the difference of total energies with and without a core hole, corrected on a surface for the hole's periodic images. Each functional takes the same structure, which r²SCAN+rVV10 in our DFT code relaxed, mostly from a learned potential's proposal. Each element's binding energies are tied to one measured line, so the functionals' agreement on their size shows little, and it's their changes between members that test them. The runs have a frozen core, and on our test molecules r²SCAN's 2p shifts of Al, Si, P and S were on average 6 to 7% larger than all-electron PySCF's, by up to 0.6 eV, and some metals' were off by as large a share or more. A small shift whose initial- and final-state parts nearly cancel can be off by a larger one. A member with unlike atoms of an element gives the sort that its note names. Unless the quantity names an element, that atom can be of another element from one member to the next, as the one that binds comes first. Outside metals each face has its own zero, its vacuum level, so a change of binding energy between faces includes that of their potentials, and spectra wouldn't show it as it stands. Members can differ in their site and coverage, and their own records have the known errors."], "members": [{"member": "bare Ru(0001)", "note": "", "r²SCAN": 620.1, "RPBE": 620.15, "PBEsol": 620.14}, {"member": "Ru(0001), with a quarter layer of O in hcp hollows (2×2)", "note": "", "r²SCAN": 619.92, "RPBE": 619.99, "PBEsol": 620.01}], "agreement": {"margin": 0.1, "all methods": {"on_each_member's_sign": {"agree": 2, "disagree": 0}, "on_each_pair's_order": {"agree": 1, "disagree": 0}}, "RPBE against r²SCAN": {"on_each_member's_sign": {"agree": 2, "disagree": 0}, "on_each_pair's_order": {"agree": 1, "disagree": 0}, "mean_difference": 0.06, "mean_absolute_difference_as_percent_of_the_mean_size": 0.0, "mean_absolute_difference_in_changes_between_members_as_percent_of_their_mean_size": 11.1}, "PBEsol against r²SCAN": {"on_each_member's_sign": {"agree": 2, "disagree": 0}, "on_each_pair's_order": {"agree": 1, "disagree": 0}, "mean_difference": 0.065, "mean_absolute_difference_as_percent_of_the_mean_size": 0.0, "mean_absolute_difference_in_changes_between_members_as_percent_of_their_mean_size": 27.8}}}, {"quantity": "shift from free TiI4's I bonded to Ti, in eV", "methods_and_checks": ["Plane-wave PAW DFT in VASP 6.6.1, as the difference of total energies with and without a core hole, corrected on a surface for the hole's periodic images. Each functional takes the same structure, which r²SCAN+rVV10 in our DFT code relaxed, mostly from a learned potential's proposal. Each element's binding energies are tied to one measured line, so the functionals' agreement on their size shows little, and it's their changes between members that test them. The runs have a frozen core, and on our test molecules r²SCAN's 2p shifts of Al, Si, P and S were on average 6 to 7% larger than all-electron PySCF's, by up to 0.6 eV, and some metals' were off by as large a share or more. A small shift whose initial- and final-state parts nearly cancel can be off by a larger one. A member with unlike atoms of an element gives the sort that its note names. Unless the quantity names an element, that atom can be of another element from one member to the next, as the one that binds comes first. Outside metals each face has its own zero, its vacuum level, so a change of binding energy between faces includes that of their potentials, and spectra wouldn't show it as it stands. Members can differ in their site and coverage, and their own records have the known errors."], "members": [{"member": "bare Ru(0001)", "note": "", "r²SCAN": -1.0, "RPBE": -1.06, "PBEsol": -0.85}, {"member": "Ru(0001), with a quarter layer of O in hcp hollows (2×2)", "note": "", "r²SCAN": -1.02, "RPBE": -1.06, "PBEsol": -0.86}], "agreement": {"margin": 0.1, "all methods": {"on_each_member's_sign": {"agree": 2, "disagree": 0}, "on_each_pair's_order": {"agree": 0, "disagree": 0, "too_close_to_tell": 1}}, "RPBE against r²SCAN": {"on_each_member's_sign": {"agree": 2, "disagree": 0}, "on_each_pair's_order": {"agree": 0, "disagree": 0, "too_close_to_tell": 1}, "mean_difference": -0.05, "mean_absolute_difference_as_percent_of_the_mean_size": 5.0, "mean_absolute_difference_in_changes_between_members_as_percent_of_their_mean_size": null}, "PBEsol against r²SCAN": {"on_each_member's_sign": {"agree": 2, "disagree": 0}, "on_each_pair's_order": {"agree": 0, "disagree": 0, "too_close_to_tell": 1}, "mean_difference": 0.155, "mean_absolute_difference_as_percent_of_the_mean_size": 15.3, "mean_absolute_difference_in_changes_between_members_as_percent_of_their_mean_size": null}}}, {"quantity": "shift from the substrate's own line, of a surface atom that the species has changed, in eV", "methods_and_checks": ["Plane-wave PAW DFT in VASP 6.6.1, as the difference of total energies with and without a core hole, corrected on a surface for the hole's periodic images. Each functional takes the same structure, which r²SCAN+rVV10 in our DFT code relaxed, mostly from a learned potential's proposal. Each element's binding energies are tied to one measured line, so the functionals' agreement on their size shows little, and it's their changes between members that test them. The runs have a frozen core, and on our test molecules r²SCAN's 2p shifts of Al, Si, P and S were on average 6 to 7% larger than all-electron PySCF's, by up to 0.6 eV, and some metals' were off by as large a share or more. A small shift whose initial- and final-state parts nearly cancel can be off by a larger one. A member with unlike atoms of an element gives the sort that its note names. Unless the quantity names an element, that atom can be of another element from one member to the next, as the one that binds comes first. Outside metals each face has its own zero, its vacuum level, so a change of binding energy between faces includes that of their potentials, and spectra wouldn't show it as it stands. Members can differ in their site and coverage, and their own records have the known errors."], "members": [{"member": "bare Ru(0001)", "note": "3d5/2 of surface Ru bonded to 9 Ru, and to Ti of the species; its own record has a doubt; its sort is unchecked against measurements", "r²SCAN": -0.34, "RPBE": -0.34, "PBEsol": -0.35}, {"member": "Ru(0001), with a quarter layer of O in hcp hollows (2×2)", "note": "3d5/2 of surface Ru bonded to 9 Ru, and to I of the species; its own record has a doubt; its sort is unchecked against measurements", "r²SCAN": -0.44, "RPBE": -0.4, "PBEsol": -0.38}], "agreement": {"margin": 0.1, "all methods": {"on_each_member's_sign": {"agree": 2, "disagree": 0}, "on_each_pair's_order": {"agree": 0, "disagree": 0, "too_close_to_tell": 1}}, "RPBE against r²SCAN": {"on_each_member's_sign": {"agree": 2, "disagree": 0}, "on_each_pair's_order": {"agree": 0, "disagree": 0, "too_close_to_tell": 1}, "mean_difference": 0.02, "mean_absolute_difference_as_percent_of_the_mean_size": 5.1, "mean_absolute_difference_in_changes_between_members_as_percent_of_their_mean_size": null}, "PBEsol against r²SCAN": {"on_each_member's_sign": {"agree": 2, "disagree": 0}, "on_each_pair's_order": {"agree": 0, "disagree": 0, "too_close_to_tell": 1}, "mean_difference": 0.025, "mean_absolute_difference_as_percent_of_the_mean_size": 9.0, "mean_absolute_difference_in_changes_between_members_as_percent_of_their_mean_size": null}}}]}